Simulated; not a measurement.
{"formula": "CsNa5Te3", "space_group": "Cmcm", "property": "relaxed structure and formation energy", "method": {"name": "r²SCAN+rVV10", "program": "dft", "known_error": "On compounds with a large volume per atom in our tests, it missed measured formation enthalpies by 0.06 eV per atom and volumes by 1.7% on average. Its competing phases and elements may have used any of our builds. Put on one zero, their energies agreed within 0.13 meV per atom in nine of ten, but about one magnetic run in fifty ended in another state."}, "notes": ["A learned potential took the relaxation's first steps, and DFT finished it. No distortion of lower symmetry was looked for, except any that an order of spins or orbitals brings, so the crystal may be unstable against one.", "The values with spin–orbit coupling rest on a further run, with no atom moved. All the others leave it out.", "The hull is built from a list of measured and predicted phases of these elements, in the same method. Most of those were relaxed by a learned potential and then loosely by DFT, which in a few left the potential's cell as it was.", "A label such as Na1 counts that element's sites, in the structure's order.", "The formation energy is relative to bcc Cs, bcc Na and trigonal Te.", "Our list of phases has no other structure of this formula, so none was compared.", "The gap in r²SCAN+rVV10 is typically 20 to 30% too narrow, by our tests.", "With spin–orbit coupling a gap in r²SCAN+rVV10 is usually too narrow, so it needn't be nearer the real one than the gap without."], "values": {"formation_energy_eV_per_atom": -1.121, "energy_above_hull_meV_per_atom": 28, "cohesive_energy_eV_per_atom": 2.67, "band_gap_eV": 2.51, "gap_is_direct": true, "least_direct_gap_eV": 2.51, "density_g_per_cm3": 3.49, "volume_Å3_per_atom": 33.37, "magnetic_order": "none", "formation_energy_with_spin_orbit_eV_per_atom": -1.116, "band_gap_with_spin_orbit_eV": 2.32, "least_direct_gap_with_spin_orbit_eV": 2.32, "dimensions_of_bonding": 3, "is_polar": false, "nearest_neighbours_Å": {"Na–Te": 3.04, "Na–Na": 3.17, "Cs–Te": 3.94}, "neighbours": {"Cs": "7 Te (4 at 3.94, 2 at 4.51 and 1 at 4.54 Å) and 12 Na at 4.28 to 4.70 Å", "Na1": "6 Na (4 at 3.31 and 2 at 3.32 Å) and 4 Te at 3.31 Å [2 more Te at 3.97 Å]", "Na2": "4 Te (1 at 3.04, 1 at 3.16 and 2 at 3.17 Å) and 1 Na at 3.32 Å [NaTe₄ tetrahedron, angles 103 to 124°]", "Na3": "4 Te (1 at 3.07, 2 at 3.08 and 1 at 3.10 Å) and 3 Na (1 at 3.17 and 2 at 3.31 Å) [NaTe₄, with angles of 90, 108, 110 and 119°]", "Te1": "6 Na (4 at 3.08 and 2 at 3.16 Å) and 3 Cs (2 at 4.51 and 1 at 4.54 Å)", "Te2": "7 Na at 3.04 to 3.31 Å and 2 Cs at 3.94 Å"}, "lowest_mixture_of_other_formulas": [{"formula": "Na2Te", "space_group": "Fm-3m", "share_of_atoms": 0.667, "formation_energy_eV_per_atom": -1.104, "structure_is_from": "the Materials Project"}, {"formula": "CsNaTe", "space_group": "P4/nmm", "share_of_atoms": 0.333, "formation_energy_eV_per_atom": -1.241, "structure_is_from": "the Materials Project"}], "energy_above_that_mixture_meV_per_atom": 28}, "structure": {"cell": {"a": 4.979, "b": 16.585, "c": 14.546}, "sites": [["Cs", "4c", 0, 0.1772, 0.25], ["Na", "4a", 0, 0, 0], ["Na", "8f", 0, 0.1923, 0.5624], ["Na", "8f", 0, 0.4563, 0.1411], ["Te", "4c", 0, 0.9036, 0.25], ["Te", "8f", 0, 0.3752, 0.549]], "relaxed_in": "r²SCAN+rVV10", "before_relaxation": {"source": "a calculated one from the Alexandria database", "space_group": "Cmcm", "cell": {"a": 5.05, "b": 16.824, "c": 14.844}, "sites": [["Cs", "4c", 0, 0.1673, 0.25], ["Na", "4a", 0, 0, 0], ["Na", "8f", 0, 0.1925, 0.5636], ["Na", "8f", 0, 0.4544, 0.1408], ["Te", "4c", 0, 0.9047, 0.25], ["Te", "8f", 0, 0.3757, 0.5482]]}}, "notes_on_the_results": {"notes": ["Through its 4 Te, Na1 shares edges with 8 Na, and corners with 8 Na (Na–Te–Na 130 to 134°). Through its 4 Te, Na2 shares edges with 5 Na, and corners with 13 Na (Na–Te–Na 103 to 151°). Through its 4 Te, Na3 shares edges with 6 Na, and corners with 10 Na (Na–Te–Na 108 to 151°). That count leaves out Cs.", "The relaxed crystal is itself among the listed phases, one from Alexandria.", "No moments survive from a start with parallel spins.", "The band gap is direct, at Γ. The valence bands are as high at a point near k = (0.11, 0, 0), to within 0.01 eV. Here k is in the reciprocal axes of the conventional cell."]}, "run_times": {"relaxation_and_ground_state": ["The learned potential PET-MAD, first guess at the structure, which DFT may not use (18 atoms): 13 s on 4 vCPUs (AMD EPYC).", "r²SCAN+rVV10 single point, 3 runs (18 atoms): from 17 s (20 k-points, spin-polarised) to 36 s (80 k-points) on 4 vCPUs, summing to 76 s.", "r²SCAN+rVV10 relaxation (18 atoms, 20 k-points, 5 steps): 17 s on 4 vCPUs (AMD EPYC 9R45).", "r²SCAN+rVV10 single point with band energies (18 atoms, 20 k-points, bands at 28 k-points): 10 s on 16 vCPUs (AMD EPYC).", "r²SCAN+rVV10 single point with band energies (18 atoms, 20 k-points, bands at 15 k-points): 14 s on 4 vCPUs (AMD EPYC 9R45).", "r²SCAN+rVV10+SOC single point with band energies (18 atoms, 12 k-points, bands at 9 k-points): 55 s on 4 vCPUs (AMD EPYC).", "r²SCAN+rVV10+SOC single point with band energies (18 atoms, 12 k-points, with a search for the band edges over many further k-points): 25 s on 16 vCPUs (AMD EPYC).", "Together these used 21 vCPU-minutes."]}}